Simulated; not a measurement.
{"material": "amorphous SiO₂/largely crystalline HfO₂ with an oxide layer of 50% C and 50% Ca", "family": "dipole layers between amorphous silica and largely crystalline hafnia", "design": {"dopant": "C", "codopant": "Ca", "share": 50}, "added_cations_1e14_per_cm2": {"C": 3.63, "Ca": 3.63}, "method": "Learned potentials made this structure. NEP89 quenched the two films, and PET-MAD relaxed them, and then, with every mass set to 25 u, melted the middle of the stack at 5000 K, held it at 3200 K for 4.5 ps, cooled it to 1400 K in 9 ps and then to 100 K, and relaxed it. r²SCAN at 500 eV (PAW, Γ point, dipole correction) then relaxed it for up to 12 steps, towards 0.12 eV/Å. Atoms tagged 0 stayed where the potentials put them, and those tagged 2 moved as one body. The undoped stacks' and crystalline oxides' values were calculated beforehand in the DFT code, with the same PAW files. A threshold shift is the vacuum step of a blank, which is the same stack with a layer of HfO₂, less this stack's. In trials with C alone, no chain of bonds joined the silica to the hafnia in 12 of 16 cells. The shift of such a cell is that of two separate faces with the oxide between them, and not of a bonded gate stack. About half of the carbon was free CO₂.", "check_against_measurements": "This method missed its check: for six elements, differences between mean shifts were 0.32 V off, where 0.25 was allowed and predicting no change gives 0.44. That supports a large change's direction, and not its size. The other quantities are unchecked. No measured shift was compared for C. No measured shift was compared for Ca.", "limits": "There is no silicon channel, gate metal or fixed charge, and the layer was put at the interface by hand. The potentials have no explicit long-range electrostatics. PET-MAD's energies favour large dipoles more than r²SCAN's do, so it probably exaggerates differences between layers. The slab's free faces can set its gap. The melt's height is fixed by an assumed volume for each oxide, which the added thickness mostly repeats.", "note": "This is one small glass. Its step scatters from glass to glass by 0.6 to 1.2 V, depending on the layer, so only the mean of many is a prediction. A state's shares are as the DFT code divides it among the atoms, and another division would give other shares.", "zero_of_the_shifts": "The blank only adds HfO₂ to HfO₂, which should shift nothing, yet its vacuum step lies 0.26 ± 0.05 V from that of the stack with no layer, for an unknown cause. So the zero of these shifts is unsure by about that much, and those from the blank were mostly more negative than the measured ones.", "threshold_shift_of_all_cells_V": {"mean": -0.777, "standard_error": 0.092, "cells": 124, "mean_from_the_stack_with_no_layer": -0.517}, "r2SCAN": {"vacuum_step_hafnia_less_silica_eV": -0.406, "slab_gap_eV": 4.239, "highest_filled_state_shares": {"O": 0.94, "Si": 0.0, "Hf": 0.06, "C": 0.0, "Ca": 0.0}, "lowest_empty_state_shares": {"O": 0.68, "Si": 0.24, "Hf": 0.01, "C": 0.01, "Ca": 0.05}, "threshold_shift_V": -1.016, "largest_force_left_eV_per_angstrom": 0.092, "dopants": {"C": {"effective_coordination_number": 2.72, "oxygen_bond_angstrom": 1.253, "share_of_its_oxygens_on_Si": 0.0, "share_of_its_oxygens_on_Hf": 0.55}, "Ca": {"effective_coordination_number": 4.59, "oxygen_bond_angstrom": 2.318, "share_of_its_oxygens_on_Si": 0.57, "share_of_its_oxygens_on_Hf": 0.14}}, "Si_O_Si_bridges": 46, "oxygens_on_one_Si": 5, "O_O_bonds": 0}, "structure_from_the_learned_potentials": {"cell_angstrom": [10.5, 10.5, 30.0], "elements": "O O Si O O O O O O Si Si O Si Si Si O O O Si O O O Si O O O Si Si O O Si O O O Si O Si O O Si O O O O O Si O Si O Si Si O O Si Si Si O O O O O Si O O O O Si Si O O O O Hf Hf O Hf O O Hf O Hf O O Hf Hf O Hf O Hf O O O O O O Hf O O O O O Hf O Hf O O Hf Hf O O Hf O O O O O O O O O Hf O O O O Hf O O Hf Hf Hf O O Hf O Hf Hf O O O O O Hf O O C O O C C O O O Ca Ca C Ca O O Ca O O O O", "tags": "10000100011111010100010000011110100100011101110110011100100100010010101011121212111122212122221111112211112121212221212212112212111122222222112211111111111111111111", "positions_angstrom": [[5.279, 4.416, 10.418], [2.27, 1.735, 8.626], [4.449, 5.534, 6.428], [8.019, 7.15, 5.436], [8.524, 3.012, 6.66], [10.044, 7.082, 10.556], [5.318, 6.712, 5.687], [0.569, 9.319, 8.876], [6.514, 10.289, 7.926], [2.968, 0.788, 9.727], [3.154, 6.94, 12.2], [5.893, 8.777, 10.024], [1.191, 8.48, 13.902], [2.039, 0.789, 12.523], [6.81, 8.898, 8.743], [8.629, 2.78, 13.243], [5.598, 1.404, 6.063], [8.35, 9.1, 9.4], [6.651, 0.181, 6.328], [6.735, 7.722, 7.634], [9.37, 0.597, 8.079], [3.568, 1.412, 12.83], [8.494, 4.187, 7.773], [1.124, 5.967, 8.551], [9.398, 8.479, 7.127], [2.342, 7.92, 7.405], [1.857, 1.486, 7.038], [9.706, 3.632, 10.403], [4.364, 1.298, 10.367], [2.286, 7.316, 13.511], [7.39, 3.303, 12.287], [7.057, 4.287, 8.473], [0.922, 1.84, 13.1], [2.818, 5.676, 6.334], [5.484, 4.293, 8.818], [9.219, 0.328, 12.83], [4.62, 2.615, 6.561], [8.17, 0.663, 5.891], [8.886, 5.684, 7.357], [5.877, 8.428, 11.639], [4.272, 8.1, 11.993], [6.488, 4.541, 12.823], [1.88, 10.378, 6.806], [4.029, 5.559, 12.446], [8.217, 3.999, 11.046], [0.788, 6.17, 10.181], [4.791, 5.529, 8.024], [9.831, 1.768, 12.624], [5.523, 10.183, 12.227], [1.972, 9.331, 8.04], [1.638, 6.504, 7.085], [0.399, 4.654, 10.775], [1.819, 9.858, 13.182], [5.48, 5.34, 11.76], [9.27, 1.555, 6.756], [6.573, 7.714, 6.014], [2.18, 6.682, 10.912], [0.367, 1.914, 6.479], [4.869, 4.063, 5.828], [6.287, 2.088, 12.088], [4.868, 2.918, 8.162], [9.285, 6.987, 6.474], [3.149, 9.836, 9.032], [6.277, 6.699, 11.474], [9.59, 3.572, 8.801], [6.321, 9.27, 5.541], [4.953, 1.122, 11.867], [9.541, 9.507, 8.383], [1.895, 0.639, 10.933], [3.066, 2.214, 6.241], [9.962, 2.166, 11.038], [0.346, 6.641, 6.083], [3.5, 1.575, 18.682], [8.63, 4.283, 20.454], [5.322, 7.913, 19.564], [3.14, 0.668, 23.027], [4.913, 0.129, 18.754], [8.389, 9.76, 22.548], [6.795, 6.615, 19.022], [6.638, 7.355, 24.562], [9.902, 1.451, 19.136], [2.852, 3.343, 19.65], [10.418, 3.244, 20.299], [9.912, 7.017, 18.996], [10.139, 5.916, 23.038], [3.135, 4.542, 24.512], [8.392, 3.251, 24.135], [10.451, 2.874, 17.652], [4.89, 8.503, 24.132], [8.522, 5.354, 18.82], [1.39, 7.032, 22.746], [4.888, 1.786, 22.742], [4.89, 7.034, 22.744], [3.137, 9.792, 24.495], [0.532, 8.775, 18.946], [1.434, 9.861, 20.461], [6.436, 0.286, 20.894], [1.194, 8.854, 15.462], [5.272, 2.584, 19.565], [2.964, 8.434, 20.517], [10.138, 7.354, 24.561], [3.139, 5.915, 23.038], [1.537, 0.73, 18.963], [1.411, 4.579, 20.379], [9.424, 7.089, 16.988], [10.292, 0.473, 20.903], [6.638, 5.918, 23.035], [4.801, 9.598, 20.493], [10.143, 2.101, 24.555], [8.279, 6.681, 15.118], [8.389, 8.506, 24.133], [5.506, 1.65, 15.09], [8.394, 4.51, 22.555], [1.393, 1.786, 22.736], [1.385, 9.758, 22.548], [4.801, 5.56, 18.774], [6.642, 9.798, 24.504], [3.186, 5.636, 20.927], [4.895, 9.759, 22.549], [10.144, 4.544, 24.513], [1.579, 9.676, 17.194], [3.139, 2.098, 24.562], [6.641, 5.282, 20.732], [6.606, 1.613, 17.012], [4.885, 4.508, 22.556], [4.889, 3.251, 24.137], [8.461, 0.248, 18.638], [6.64, 4.545, 24.506], [4.74, 4.309, 20.33], [6.784, 1.13, 19.089], [3.31, 7.031, 19.099], [3.222, 0.503, 20.825], [8.388, 7.035, 22.744], [10.141, 0.667, 23.028], [6.639, 2.104, 24.558], [1.39, 8.502, 24.133], [6.639, 0.669, 23.03], [3.142, 7.352, 24.564], [10.139, 9.796, 24.503], [8.391, 1.786, 22.742], [2.904, 0.62, 16.89], [2.942, 8.305, 17.685], [1.392, 3.25, 24.134], [1.39, 4.506, 22.553], [1.434, 6.043, 18.971], [0.368, 2.093, 16.714], [1.056, 2.514, 15.761], [8.237, 7.791, 19.633], [8.308, 6.873, 16.352], [5.583, 1.928, 16.335], [10.278, 8.08, 13.286], [8.091, 2.55, 19.674], [7.182, 6.896, 17.024], [7.199, 10.498, 13.814], [9.614, 9.099, 11.446], [5.308, 8.052, 15.429], [8.497, 6.672, 12.898], [7.338, 8.617, 12.442], [4.564, 2.537, 16.913], [3.138, 2.018, 15.176], [0.039, 0.823, 16.875], [4.665, 7.105, 15.498], [5.946, 9.026, 15.33], [10.137, 5.808, 20.864]]}, "structure_after_r2SCAN": {"cell_angstrom": [10.5, 10.5, 30.0], "elements": "O O Si O O O O O O Si Si O Si Si Si O O O Si O O O Si O O O Si Si O O Si O O O Si O Si O O Si O O O O O Si O Si O Si Si O O Si Si Si O O O O O Si O O O O Si Si O O O O Hf Hf O Hf O O Hf O Hf O O Hf Hf O Hf O Hf O O O O O O Hf O O O O O Hf O Hf O O Hf Hf O O Hf O O O O O O O O O Hf O O O O Hf O O Hf Hf Hf O O Hf O Hf Hf O O O O O Hf O O C O O C C O O O Ca Ca C Ca O O Ca O O O O", "tags": "10000100011111010100010000011110100100011101110110011100100100010010101011121212111122212122221111112211112121212221212212112212111122222222112211111111111111111111", "positions_angstrom": [[5.284, 4.33, 10.409], [2.27, 1.735, 8.626], [4.449, 5.534, 6.428], [8.019, 7.15, 5.436], [8.524, 3.012, 6.66], [10.091, 6.983, 10.628], [5.318, 6.712, 5.687], [0.569, 9.319, 8.876], [6.514, 10.289, 7.926], [2.966, 0.776, 9.753], [3.211, 6.85, 12.121], [5.907, 8.733, 10.02], [1.238, 8.333, 13.892], [2.06, 0.708, 12.588], [6.81, 8.898, 8.743], [8.673, 2.718, 13.216], [5.598, 1.404, 6.063], [8.355, 9.084, 9.392], [6.651, 0.181, 6.328], [6.735, 7.722, 7.634], [9.37, 0.597, 8.079], [3.64, 1.24, 12.878], [8.494, 4.187, 7.773], [1.124, 5.967, 8.551], [9.398, 8.479, 7.127], [2.342, 7.92, 7.405], [1.857, 1.486, 7.038], [9.732, 3.577, 10.401], [4.385, 1.217, 10.398], [2.272, 7.182, 13.37], [7.417, 3.218, 12.282], [7.057, 4.287, 8.473], [0.915, 1.766, 13.078], [2.818, 5.676, 6.334], [5.484, 4.293, 8.818], [9.225, 0.253, 12.779], [4.62, 2.615, 6.561], [8.17, 0.663, 5.891], [8.886, 5.684, 7.357], [5.934, 8.324, 11.624], [4.321, 8.026, 11.982], [6.516, 4.465, 12.81], [1.88, 10.378, 6.806], [4.069, 5.482, 12.408], [8.258, 3.964, 11.06], [0.835, 6.094, 10.185], [4.791, 5.529, 8.024], [9.844, 1.692, 12.59], [5.65, 10.077, 12.237], [1.972, 9.331, 8.04], [1.638, 6.504, 7.085], [0.454, 4.573, 10.76], [1.838, 9.788, 13.289], [5.518, 5.251, 11.74], [9.27, 1.555, 6.756], [6.573, 7.714, 6.014], [2.271, 6.593, 10.81], [0.367, 1.914, 6.479], [4.869, 4.063, 5.828], [6.301, 2.036, 12.049], [4.868, 2.918, 8.162], [9.285, 6.987, 6.474], [3.149, 9.836, 9.032], [6.287, 6.602, 11.386], [9.59, 3.572, 8.801], [6.321, 9.27, 5.541], [5.02, 1.001, 11.882], [9.541, 9.507, 8.383], [1.928, 0.572, 10.983], [3.066, 2.214, 6.241], [9.97, 2.096, 10.999], [0.346, 6.641, 6.083], [4.071, 0.7, 18.728], [9.201, 3.416, 20.402], [5.881, 7.038, 19.48], [3.725, -0.262, 22.979], [5.491, -0.748, 18.713], [8.975, 8.83, 22.5], [7.358, 5.741, 18.968], [7.224, 6.424, 24.513], [10.464, 0.6, 19.122], [3.42, 2.476, 19.608], [10.979, 2.366, 20.322], [10.47, 6.126, 18.896], [10.725, 4.985, 22.99], [3.721, 3.611, 24.464], [8.978, 2.321, 24.086], [11.093, 2.16, 17.736], [5.476, 7.572, 24.084], [9.08, 4.478, 18.74], [1.976, 6.102, 22.698], [5.474, 0.856, 22.693], [5.475, 6.104, 22.695], [3.723, 8.862, 24.447], [1.087, 7.894, 18.902], [1.996, 8.955, 20.428], [7.032, -0.628, 20.833], [1.408, 8.393, 15.476], [5.838, 1.69, 19.611], [3.535, 7.548, 20.413], [10.723, 6.424, 24.513], [3.725, 4.985, 22.99], [2.114, -0.175, 18.945], [1.976, 3.709, 20.322], [9.915, 6.283, 16.899], [10.861, -0.428, 20.853], [7.224, 4.988, 22.987], [5.387, 8.707, 20.443], [10.729, 1.171, 24.506], [8.713, 6.12, 15.024], [8.975, 7.575, 24.085], [5.972, 1.142, 15.074], [8.98, 3.58, 22.507], [1.979, 0.855, 22.688], [1.97, 8.827, 22.5], [5.368, 4.678, 18.713], [7.227, 8.867, 24.456], [3.751, 4.76, 20.868], [5.48, 8.828, 22.501], [10.73, 3.614, 24.464], [2.127, 8.883, 17.21], [3.725, 1.168, 24.513], [7.216, 4.406, 20.683], [7.124, 0.797, 16.936], [5.47, 3.578, 22.507], [5.474, 2.321, 24.088], [9.026, -0.61, 18.58], [7.225, 3.614, 24.458], [5.31, 3.448, 20.292], [7.353, 0.254, 19.05], [3.869, 6.167, 18.992], [3.801, -0.398, 20.78], [8.974, 6.104, 22.696], [10.727, -0.264, 22.98], [7.225, 1.174, 24.509], [1.975, 7.571, 24.084], [7.225, -0.262, 22.981], [3.727, 6.422, 24.516], [10.724, 8.865, 24.455], [8.976, 0.855, 22.693], [3.469, -0.185, 16.889], [3.461, 7.426, 17.551], [1.978, 2.32, 24.086], [1.975, 3.576, 22.505], [2.007, 5.163, 18.896], [0.919, 1.372, 16.772], [1.547, 1.748, 15.758], [8.815, 6.897, 19.576], [8.782, 6.172, 16.272], [6.09, 1.24, 16.356], [10.276, 8.055, 13.321], [8.655, 1.697, 19.601], [7.678, 6.132, 16.975], [7.386, 10.129, 13.927], [9.612, 9.017, 11.447], [5.696, 7.347, 15.349], [8.667, 6.466, 12.814], [7.415, 8.426, 12.414], [5.1, 1.775, 17.015], [3.639, 1.332, 15.291], [0.562, 0.119, 16.969], [5.179, 6.319, 15.306], [6.208, 8.4, 15.346], [10.712, 4.93, 20.792]]}, "run_times": ["melt and quench of 2 cells with the learned potential PET-MAD, 64 runs (164 atoms): 2,156 to 4,932 s each on 4 vCPUs (AMD EPYC, Intel Xeon).", "r²SCAN relaxation, 125 runs (164 atoms): 141 to 1,114 s each on 16 vCPUs (AMD EPYC, Intel Xeon).", "HSE06 single point, 4 runs (164 atoms): 451 to 696 s each on 16 vCPUs (AMD EPYC)."]}